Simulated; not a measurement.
{"formula": "CmS2", "space_group": "P2_1/c", "property": "band gap", "method": {"name": "HSE06, without phonons or spin–orbit coupling, but for the values that name the coupling", "program": "dft", "known_error": "We have no test on such magnets, and in our tests on four magnetic dioxides of actinides HSE06 missed the measured gap by 0.3 eV on average."}, "notes": ["Whether the gap is direct is judged in the zone of the magnetic cell, which is twice as large as the crystal's primitive cell and folds its bands.", "That is with the moments along c, and is only an estimate, since a magnet's band edges may be other states in the two methods.", "The remaining notes are on the crystal's structure and ground state.", "Nearly all the compounds of Cm from which the hull is built are copies of like elements' compounds, so a missing competing phase is likelier than usual.", "r²SCAN can choose the wrong magnetic order, or give one to a crystal that really has none."], "values": {"band_gap_eV": 1.3, "gap_type": "direct", "least_direct_gap_eV": 1.3, "band_gap_with_spin_orbit_eV": 1.28}, "structure": {"cell": {"a": 8.022, "b": 3.997, "c": 7.984, "beta": 90.03}, "sites": [["Cm", "4e", 0.2243, 0.2085, 0.3692], ["S", "4e", 0.132, 0.7364, 0.1256], ["S", "4e", 0.4968, 0.6568, 0.3915]], "relaxed_in": "r²SCAN", "starting_structure": "a guess, made by putting other elements into another crystal's structure, with its cell estimated from like compounds, by learned potentials and a fit to DFT's volumes"}, "ground_state": {"method": "r²SCAN", "program": "dft", "energy_above_hull_meV_per_atom": 2, "band_gap_eV": 0.94, "band_gap_with_spin_orbit_eV": 0.92, "magnetic_order": "antiferromagnetic"}, "notes_on_the_results": {"notes": ["The gap with spin–orbit coupling is HSE06's, less the 0.02 eV that the coupling takes from the gap in r²SCAN on this structure."]}, "run_times": {"this_property": ["HSE06 single point, 2 runs (24 atoms, 18 k-points, spin-polarised): 2.7 to 3.8 min each on 32 vCPUs.", "PBEsol+U single point, 2 runs (24 atoms, 9 k-points, spin-polarised): 14 to 16 s each on 4 vCPUs.", "PBEsol+U search for the lowest filling of the orbitals (24 atoms, 9 k-points, spin-polarised, light settings): 8 s on 4 vCPUs (AMD EPYC).", "Together these used 3.5 vCPU-hours."]}}